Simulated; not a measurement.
{"material": "amorphous Si₅₂N₃₄H₁₄ at 2.393 g/cm³", "nominal_atomic_percent": {"H": 14.0, "N": 34.0, "Si": 52.0}, "how_its_cells_were_made": "Learned potentials (NEPs) cooled 6 melts of about 110 atoms (starting temperature 3300 to 4000 K) at 7.2 to 32 K/ps, at the stated density. Of several coolings of each, the amorphous one of lowest energy was annealed by the learned potential PET-MAD. The amorphous ones were 5 from NEP89 and 1 from the NEP fitted to PBEsol. VASP, in r²SCAN+rVV10 without spin, then relaxed each glass's atoms at 0 K. Springs hindered gas molecules from forming while it was hot. The density is an input. So fast a quench leaves far more dangling bonds than a real film has, and the composition may really crystallise or unmix.", "cell": "Number 3 of 6. One cell's values scatter about the glass's.", "atoms_in_the_cell": {"H": 16, "N": 38, "Si": 58}, "structure": {"method": "A learned potential's quench, last relaxed in r²SCAN+rVV10 by our DFT code.", "cubic_cell_side_angstrom": 11.475, "positions_angstrom": {"H": [[7.51, 4.92, 11.26], [11.22, 3.14, 6.38], [2.27, 2.39, 7.76], [7.76, 0.42, 3.53], [9.07, 5.52, 6.3], [3.93, 3.94, 8.95], [8.51, 6.92, 4.3], [1.03, 1.44, 4.45], [6.17, 9.99, 6.3], [10.99, 5.52, 6.08], [10.62, 7.47, 10.26], [6.36, 10.36, 9.51], [6.47, 10.64, 2.73], [5.6, 0.88, 9.74], [10.01, 5.1, 8.27], [9.88, 1.55, 5.15]], "N": [[4.46, 3.26, 0.59], [1.35, 0.05, 8.61], [4.23, 6.79, 5.4], [10.66, 7.41, 2.96], [2.79, 9.19, 7.99], [2.33, 9.91, 1.18], [3.86, 7.61, 10.15], [3.84, 10.38, 10.24], [2.96, 0.02, 3.38], [1.45, 6.13, 10.01], [5.52, 10.47, 3.08], [7.92, 6.46, 1.83], [1.38, 8.84, 10.35], [0.41, 4.8, 2.46], [1.19, 7.24, 1.17], [5.12, 6.09, 0.79], [2.72, 3.68, 3.5], [4.88, 8.95, 0.96], [0.39, 7.73, 7.95], [2.39, 4.87, 0.79], [5.81, 7.38, 3.24], [3.51, 1.76, 5.35], [1.74, 2.28, 1.12], [3.94, 0.31, 7.76], [1.89, 10.9, 5.89], [5.05, 1.97, 2.99], [11.09, 9.57, 1.09], [3.44, 8.76, 3.45], [4.2, 0.46, 0.97], [1.83, 8.18, 5.7], [6.16, 4.39, 2.75], [9.5, 10.01, 3.57], [2.91, 6.36, 7.8], [3.11, 1.59, 10.15], [6.64, 5.49, 5.29], [1.96, 6.36, 3.82], [10.8, 9.5, 6.0], [0.8, 9.65, 3.59]], "Si": [[4.55, 1.59, 6.72], [2.48, 10.82, 7.5], [4.22, 0.42, 9.48], [4.99, 8.83, 2.7], [3.87, 10.31, 0.47], [1.09, 5.81, 0.18], [10.75, 11.03, 0.1], [8.22, 2.62, 9.59], [10.8, 9.16, 2.77], [6.93, 7.23, 8.03], [11.27, 10.85, 9.17], [0.91, 9.57, 5.3], [3.14, 6.11, 9.57], [10.77, 9.06, 7.69], [8.37, 6.11, 0.18], [0.12, 1.75, 0.49], [9.19, 6.44, 3.08], [2.04, 4.82, 4.69], [7.66, 5.43, 6.74], [8.56, 8.89, 8.2], [1.13, 8.85, 0.57], [1.8, 1.7, 8.99], [8.98, 0.04, 2.72], [2.02, 7.79, 7.32], [10.33, 4.32, 3.24], [10.36, 5.02, 0.1], [9.65, 1.0, 8.46], [8.96, 0.87, 6.12], [9.93, 4.24, 9.49], [3.32, 1.89, 0.35], [9.8, 3.02, 1.36], [7.78, 2.15, 0.45], [6.13, 4.0, 4.51], [2.93, 7.56, 4.54], [4.67, 3.73, 7.67], [5.88, 7.03, 4.95], [3.6, 5.49, 6.45], [6.88, 2.07, 5.97], [6.25, 6.05, 2.16], [3.0, 9.03, 9.67], [4.51, 0.37, 2.7], [1.82, 3.81, 2.02], [0.7, 6.54, 2.68], [8.44, 11.33, 0.44], [6.98, 3.51, 7.83], [11.25, 2.42, 9.62], [7.1, 8.82, 6.16], [7.2, 7.72, 10.36], [0.49, 7.5, 9.63], [7.68, 9.98, 10.08], [3.98, 4.89, 0.14], [2.34, 9.98, 2.89], [4.1, 2.89, 4.16], [2.27, 0.71, 4.78], [5.1, 7.61, 11.35], [9.28, 10.06, 5.31], [5.78, 2.98, 1.73], [11.36, 4.25, 5.4]]}}, "density": {"method": "It's an input.", "g_per_cm3": 2.39}, "pressure": {"method": "The static pressure at that density, in r²SCAN+rVV10 by our DFT code.", "known_error": "It was within 1.5 GPa of VASP's in 19 films. It depends on the quench, and isn't a prediction of a deposited film's stress.", "gpa": -1.0}, "thermal_conductivity": {"method": "Calculated by the harmonic theory of Allen and Feldman, in r²SCAN+rVV10 without spin, by our plane-wave PAW DFT code. That relaxed the cell's atoms again at its volume, to 0.003 eV/Å, and found its force constants by perturbation theory, at 500 eV and the k-point (¼, ¼, ¼). They were interpolated to 4×4×4 wavevectors. The long-ranged forces of the Born charges are left out in this cell, where the filled and empty levels at that k-point, which may be a defect's, lie within 0.5 eV, and the levels there are smeared by 0.05 eV. A mode's diffusivity sums its couplings to the others by the heat flux, and we gave that sum's delta function a Gaussian's standard deviation of 1.4 meV, which is four spacings of the lower half of the modes. The modes have Bose–Einstein statistics, and the structure is frozen at every temperature. Anharmonicity, the long free paths of sound waves, any electrons' heat and a film's interfaces are left out.", "known_error": "It failed its check, and can read far too low. For 17 films of silicon nitride, silicon and carbon at room temperature, it gave a median 0.7 of the measured value, and 0.4 to 1.0 for eight in ten. It told them apart no better than one constant does. Hydrogenated silicon came out at a third of the measured value, and a bulk diamond-like carbon at under a tenth. Three carbon films read 0.8 to 1.5 at room temperature, and 0.4 to 0.9 at 100 K.", "cautions": ["Some of these results are doubtful; see the notes after them."], "at_300_k_w_per_m_k": 0.811, "along_x_y_and_z_at_300_k_w_per_m_k": [0.605, 0.828, 1.0], "by_temperature_w_per_m_k": {"100 K": 0.364, "150 K": 0.541, "200 K": 0.664, "250 K": 0.75, "300 K": 0.811, "400 K": 0.888, "500 K": 0.931, "600 K": 0.958}, "notes_on_the_results": {"cautions": ["In this cell, halving or doubling the Gaussian changes the value at 100 K by 11%."]}}, "run_times": ["r²SCAN+rVV10 relaxation, perturbation theory and Allen–Feldman sums in our DFT code (112 atoms): 712 s on 16 vCPUs (AMD EPYC)."]}